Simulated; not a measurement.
{"formula": "LaMnF5", "space_group": "C2/c", "property": "magnetic ground state among collinear orders", "method": {"name": "r²SCAN+U (U = 1.7 eV on Mn)", "program": "dft", "known_error": "On oxides and halides with a U in our tests, it told rightly whether a magnet has a net moment or is an antiferromagnet in 158 of 184, missed measured ordered moments by 0.3 μB on average, and gave an order to 10 of 11 that really have none. Its competing phases and elements may have used one too. Put on one zero, their energies agreed within 0.13 meV per atom in nine of ten, but about one magnetic run in fifty ended in another state."}, "notes": ["The moments are spins alone, and a site's is that within a sphere whose radius is about 0.4 of its atom's shortest bond.", "In our tests on five chlorides and bromides, the gap in r²SCAN with a U was up to 1.5 eV too narrow. We have tested no fluoride, whose gap may be several eV too narrow."], "caution": "Some of these results are doubtful; see the notes after them.", "structure": {"cell": {"a": 9.526, "b": 6.965, "c": 8.054, "beta": 114.9}, "sites": [["La", "4e", 0, 0.4469, 0.25], ["Mn", "4a", 0, 0, 0], ["F", "4e", 0, 0.1003, 0.25], ["F", "8f", 0.0074, 0.3095, 0.9677], ["F", "8f", 0.2375, 0.0198, 0.6216]], "relaxed_in": "r²SCAN+U (U = 1.7 eV on Mn)", "starting_structure": "a guess, made by putting other elements into a known structure and scaling its cell"}, "values": {"magnetic_order": "antiferromagnetic", "kind_of_order_is_decided_in_this_method": true, "net_moment_μB_per_formula_unit": 0.0, "site_moments_μB": {"Mn": [4.21, -4.21]}, "list_of_orders": [{"order": "spins opposed in all of the Mn–Mn pairs at 4.03 Å, half at 5.90 Å and all at 6.96 Å", "energy_meV_per_magnetic_atom": -6.5}, {"order": "the ground state's order (spins opposed in all of the Mn–Mn pairs at 4.03 Å, half at 5.90 Å and none at 6.96 Å)", "energy_meV_per_magnetic_atom": -6.4}, {"order": "spins opposed in half of the Mn–Mn pairs at 4.03 Å, 1/4 at 5.90 Å and none at 6.96 Å", "energy_meV_per_magnetic_atom": -3.2}, {"order": "spins opposed in half of the Mn–Mn pairs at 4.03 Å, 3/4 at 5.90 Å and none at 6.96 Å", "energy_meV_per_magnetic_atom": -3.2}, {"order": "parallel spins", "energy_meV_per_magnetic_atom": 0}]}, "ground_state": {"method": "r²SCAN+U", "program": "dft", "energy_above_hull_meV_per_atom": 102}, "notes_on_the_results": {"notes": ["By their coarse meshes of k-points, the list's energies can be several meV off.", "Spins are opposed in all of the Mn–Mn pairs at 4.03 Å. The spins form alternating (001) layers, 3.7 Å apart. The pairs that F bridges at over 140° are Mn–F–Mn at 4.03 Å (142°), all opposed.", "This is the lowest state found from eight collinear starts. The list's distances and energies, per Mn, are from rougher runs with fewer k-points, on the structure relaxed from parallel spins. With the full k-points, and relaxed only where that promised a gain, this state lies 6.4 meV per Mn below parallel spins. Relaxing this order promised next to no gain, so its structure is the one to which the parallel start relaxed. The order that is lowest in the list has no final run to set against this one, so the pattern of the opposed spins is in doubt. The list leaves out further states, from −0.1 up."]}}